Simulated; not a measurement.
{"formula": "Pr3Cu4Sn4", "space_group": "Immm", "property": "Bader charges", "method": {"name": "r²SCAN, with Bader's analysis of the density", "program": "our DFT code", "known_error": "In our tests on ten compounds of lanthanides with 4f in the core, our DFT code's charge on the lanthanide was 0.03 to 0.08 e higher than VASP's, and no other element's differed by more."}, "notes": ["Sites are numbered by element in the order of the structure's list, and are given only where an element's atoms differ by 0.05 e or more.", "A Bader charge is not an oxidation state: in a salt it's usually smaller, and in an alloy it also counts how the atoms share the space.", "Our own script averages the atoms' charges, and gives any maximum of the density on a bond between two like atoms of a non-metal or metalloid to those atoms.", "Electrons between the atoms, as in an electride, count as an atom's unless the density has a maximum there.", "The values leave out spin–orbit coupling.", "The remaining notes are on the crystal's structure and ground state.", "Pr is calculated as trivalent, with its 4f electrons held in the core, so their moment and levels are left out. Its PAW file is pslibrary's, regenerated with an added f projector that was set by agreement with VASP.", "The ground state's values with spin–orbit coupling are our DFT code's without it, plus the changes that VASP finds in r²SCAN, since our DFT code can't add it with our PAW files that hold 4f electrons in the core."], "values": {"mean_charges_e": {"Pr": 1.44, "Cu": -0.33, "Sn": -0.76}, "charges_of_unlike_sites_e": {"Pr1": 1.4, "Pr2": 1.46, "Sn1": -0.94, "Sn2": -0.58}, "mean_basin_volumes_Å3": {"Pr": 21.7, "Cu": 16.9, "Sn": 27.8}}, "structure": {"cell": {"a": 4.593, "b": 7.027, "c": 15.108}, "sites": [["Pr", "2a", 0, 0, 0], ["Pr", "4j", 0.5, 0, 0.3657], ["Cu", "8l", 0, 0.3193, 0.3332], ["Sn", "4h", 0, 0.1993, 0.5], ["Sn", "4i", 0, 0, 0.2164]], "relaxed_in": "r²SCAN", "starting_structure": "a calculated one from the Materials Project"}, "ground_state": {"method": "r²SCAN", "program": "our DFT code", "energy_above_hull_meV_per_atom": 0, "magnetic_order_without_4f_moments": "none"}, "run_times": {"this_property": ["Our DFT code, r²SCAN single point with Bader charges (11 atoms, 432 k-points): 22 s on 16 vCPUs (AMD EPYC)."]}}